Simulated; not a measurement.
{"material": "amorphous Si₇₆Al₂₄ oxynitride with 43% N", "family": "silicate glasses and oxynitrides", "design": {"base": "Si", "second": "Al", "second_percent": 24, "third": null, "third_percent": 0, "fourth": null, "fourth_percent": 0, "nitrogen": 43}, "nominal_atomic_percent": {"Al": 9.42, "N": 26.12, "O": 34.62, "Si": 29.84}, "method": "The learned potential PET-MAD-S 1.6 cooled 6 melts of about 99 atoms (starting temperature 3900 to 4400 K) at 85 to 97 K/ps, with its pressure corrected to DFT's, to 45% of their starting temperature, and then to 300 K in a few ps. r²SCAN+rVV10 then relaxed each glass's atoms and volume at 0 K. Springs kept the hot anions from pairing. So fast a quench leaves more disorder than a real glass has, and the composition may really crystallise or unmix. VASP then calculated the cells in r²SCAN+rVV10 at one k-point, without spin. A cell counts as relaxed if no force is over 0.15 eV/Å. A learned potential proposes how the ions follow a strain or a field, and directions in which it slides are pinned. That can leave one cell's modulus a fifth too high. The moduli are Voigt's averages, an upper bound. Neighbours are counted within 1.32 times the cation's usual distance to its three nearest anions, and their means are over the cations. The mean bond length averages each kind of bond's median. The formation energy is from the elements' crystals and molecules, whose runs had their own cutoff and k-meshes, with no correction. The electrons' responses are plain r²SCAN's. The spectrum is of independent electrons on a finer mesh, with the empty bands raised by HSE06's shift. Tauc's line is fitted where α is 30,000 to 200,000 per cm, and no gap is given where it ends well below the cells' lowest transitions. The index is at 633 nm, from ε∞ in a finite field, with that spectrum's dispersion.", "check_against_measurements": {"summary": "Against measurements on dense films and bulk glasses of oxides and oxynitrides, this method's mean error, and its root-mean-square error in a change, were: density 1% low and 5% (45 cases); Young's modulus 18% low and 21% (29 cases); index 1% high and 3% (34 cases); dielectric constant κ 3% low and 37% (76 cases); Tauc gap 13% low and 23% (31 cases, and 1 with no value). Over amorphous materials of all sorts, they were 1% high and 2% for 50 bond lengths, and 1% high and 13% for 53 coordination numbers. No formation energy or thermal conductivity was compared.", "properties": {"density": {"bar": "met", "least_change_taken_as_resolved": "12%"}, "Young's modulus": {"bar": "missed, with an error in a change of 21% (23% among films), against a bar of 11% and 64% for predicting no change", "least_change_taken_as_resolved": "26%"}, "refractive index": {"bar": "missed, with an error in a change of 4.1% among films, against a bar of 3.5% and 19% for predicting no change", "least_change_taken_as_resolved": "7%"}, "dielectric constant κ": {"bar": "missed, with an error in a change of 37% (45% among films), against a bar of 15% and 90% for predicting no change", "least_change_taken_as_resolved": "45%"}, "Tauc gap": {"bar": "missed, with an error in a change of 23%, against a bar of 9% and 39% for predicting no change", "least_change_taken_as_resolved": "26%"}, "mean bond length": {"bar": "missed, with an error in a change of 2.7% among films, against a bar of 2% and 22% for predicting no change", "least_change_taken_as_resolved": "4%"}, "mean coordination number": {"bar": "missed, with an error in a change of 13% (15% among films), against a bar of 10% and 69% for predicting no change", "least_change_taken_as_resolved": "17%"}}}, "density_g_per_cm3": {"mean": 2.877, "standard_error": 0.02, "cells": 6}, "youngs_modulus_gpa": {"mean": 163.435, "standard_error": 4.466, "cells": 6}, "refractive_index": {"mean": 1.774, "standard_error": 0.004, "cells": 4}, "static_dielectric_constant": {"mean": 7.065, "standard_error": 0.094, "cells": 4}, "tauc_gap_ev": {"mean": 5.499, "standard_error": 0.114, "cells": 4}, "mean_coordination": {"mean": 4.094, "standard_error": 0.014, "cells": 6}, "mean_bond_length_angstrom": {"mean": 1.726, "standard_error": 0.004, "cells": 6}, "formation_energy_ev_per_atom": {"mean": -2.102, "standard_error": 0.01, "cells": 6}, "reuss_lower_bound_on_youngs_modulus_gpa": 154.491, "neighbours": {"Al": {"N": {"number": 1.696, "median_distance_angstrom": 1.866}, "O": {"number": 2.625, "median_distance_angstrom": 1.828}}, "N": {"Al": {"number": 0.609, "median_distance_angstrom": 1.866}, "Si": {"number": 2.468, "median_distance_angstrom": 1.727}}, "O": {"Al": {"number": 0.714, "median_distance_angstrom": 1.828}, "Si": {"number": 1.607, "median_distance_angstrom": 1.64}}, "Si": {"N": {"number": 2.163, "median_distance_angstrom": 1.727}, "O": {"number": 1.86, "median_distance_angstrom": 1.64}}}, "spectrum": {"note": "Near and below the gap it includes the defect states that so fast a quench leaves.", "photon_energy_ev": [4.5, 5.0, 5.5, 6.0, 6.5, 7.0, 7.5, 8.0, 8.5], "epsilon_2": [0.0, 0.012, 0.039, 0.145, 0.323, 0.614, 1.053, 1.549, 2.018]}, "notes_on_the_results": {"remarks": ["HSE06's highest filled and lowest empty levels at Γ, which may be a defect's, lie 5.10, 4.85, 4.65, 4.79 eV apart in the cells. It puts the six levels on each side of the gap 0.98 eV further apart, on average, than r²SCAN does.", "Tauc's line is fitted to the cells' mean r²SCAN spectrum of independent electrons, raised by that much, where α is 30,000 to 200,000 cm⁻¹. α first reaches 10,000 cm⁻¹ at 5.70 eV and 100,000 cm⁻¹ at 7.00 eV.", "The cells' own indices are 1.782, 1.781, 1.770, 1.764, and those cells' mean density is 2.861 g/cm³."]}, "run_times": ["melt and quench on the learned potential PET-MAD-S 1.6 (with VASP's single points, to correct its pressure), 6 runs (97 to 102 atoms): 5,869 to 8,465 s each on 4 vCPUs (AMD EPYC).", "r²SCAN+rVV10 relaxation in VASP, 6 runs (97 to 102 atoms): 220 to 381 s each on 16 vCPUs (AMD EPYC, Intel Xeon).", "r²SCAN response to a field in VASP, 4 runs (97 to 102 atoms): 423 to 864 s each on 16 vCPUs (AMD EPYC, Intel Xeon).", "r²SCAN+rVV10 force constants in VASP, 4 runs (97 to 102 atoms): 305 to 631 s each on 16 vCPUs (AMD EPYC).", "r²SCAN+rVV10 elastic constants in VASP, 6 runs (97 to 102 atoms): 523 to 1,000 s each on 16 vCPUs (AMD EPYC, Intel Xeon).", "HSE06 levels in VASP, 4 runs (97 to 102 atoms): 66 to 94 s each on 16 vCPUs (AMD EPYC, Intel Xeon).", "r²SCAN optical spectrum in VASP, 4 runs (97 to 102 atoms): 380 to 1,043 s each on 16 vCPUs (AMD EPYC)."]}